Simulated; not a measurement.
{"formula": "RbBeP", "space_group": "Pnma", "property": "band gap under pressure", "method": {"name": "r²SCAN+rVV10, from cells of slightly less and more volume with the shape and atoms relaxed, at 0 K", "program": "dft", "known_error": "In our tests of r²SCAN on nine mostly stiff crystals without moments, the gap's dE/d ln V was on average 1.0 eV from the measured one and its dE/dP 7 meV per GPa, though a soft crystal's error per GPa can be many times that."}, "notes": ["The remaining notes are on the crystal's structure and ground state.", "The gap in r²SCAN+rVV10 is typically 20 to 30% too narrow, by our tests."], "values": {"gap_slope_with_pressure_meV_per_GPa": -38.2, "gap_slope_with_log_volume_eV": 1.1, "least_direct_gap_slope_with_log_volume_eV": -3.18, "hydrostatic_bulk_modulus_GPa": 28.7}, "structure": {"cell": {"a": 6.196, "b": 3.727, "c": 12.577}, "sites": [["Rb", "4c", 0.0936, 0.25, 0.1611], ["Be", "4c", 0.0626, 0.25, 0.4654], ["P", "4c", 0.3655, 0.25, 0.8939]], "relaxed_in": "r²SCAN+rVV10", "starting_structure": "a calculated one from the Open Quantum Materials Database"}, "ground_state": {"method": "r²SCAN+rVV10", "program": "dft", "energy_above_hull_meV_per_atom": 0, "band_gap_eV": 2.32, "magnetic_order": "none"}, "notes_on_the_results": {"notes": ["With 2% less and more volume (steps of 0.02 in ln V), and the shape and atoms relaxed, the pressure changes by +0.60 and −0.55 GPa, which is a bulk modulus of 28.7 GPa. Each 1% of volume changes a by 0.49%, b by 0.18% and c by 0.33%.", "The r²SCAN+rVV10 gap changes by −22 meV when squeezed and by +22 meV when stretched, so dE/d ln V is 1.10 eV and dE/dP is −38.2 meV per GPa.", "The least direct gap changes by +61 meV when squeezed and by −66 meV when stretched, so its dE/d ln V is −3.18 eV and its dE/dP is 110.8 meV per GPa."]}, "run_times": {"this_property": ["r²SCAN+rVV10 relaxation in a fixed cell, 8 runs (12 atoms, 150 k-points): from 7 s (2 steps) to 18 s (4 steps) on 16 vCPUs, summing to 81 s.", "r²SCAN+rVV10 single point with band energies, 3 runs (12 atoms, 30 k-points, bands at 23 k-points): 17 s each on 4 vCPUs (Intel Xeon), summing to 51 s.", "Together these used 25 vCPU-minutes."]}}